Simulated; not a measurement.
{"material": "amorphous Al₆₅Si₃₅ oxynitride with 20% N", "nominal_atomic_percent": {"Al": 25.77, "N": 12.07, "O": 48.29, "Si": 13.87}, "how_its_cells_were_made": "The learned potential PET-MAD-S 1.6 cooled 6 melts of about 101 atoms (starting temperature 3700 to 4300 K) at 82 to 95 K/ps, with its pressure corrected to DFT's, to 45% of their starting temperature, and then to 300 K in a few ps. VASP, in r²SCAN+rVV10 without spin, then relaxed each glass's atoms and volume at 0 K. Springs kept the hot anions from pairing. So fast a quench leaves more disorder than a real glass has, and the composition may really crystallise or unmix.", "cell": "Number 2 of 6. One cell's values scatter about the glass's.", "atoms_in_the_cell": {"Al": 26, "N": 12, "O": 49, "Si": 14}, "structure": {"method": "A learned potential's quench, last relaxed in r²SCAN+rVV10 by our DFT code.", "cubic_cell_side_angstrom": 10.417, "positions_angstrom": {"Al": [[3.65, 9.72, 7.96], [2.18, 10.21, 4.88], [5.23, 2.65, 3.0], [3.11, 7.86, 5.57], [6.62, 8.77, 6.43], [0.12, 6.35, 8.42], [9.22, 8.84, 4.71], [5.81, 9.05, 1.34], [3.12, 0.71, 2.46], [5.34, 7.59, 9.08], [4.71, 4.65, 8.56], [10.23, 0.41, 3.21], [2.38, 2.53, 8.39], [1.27, 8.09, 2.84], [4.2, 3.41, 0.55], [0.59, 6.7, 0.86], [4.64, 6.23, 1.23], [4.27, 5.22, 4.08], [5.24, 6.56, 6.17], [7.24, 2.99, 6.91], [6.77, 7.15, 3.55], [9.15, 9.14, 1.26], [3.98, 2.68, 5.99], [0.8, 9.4, 7.06], [0.93, 3.77, 0.11], [7.8, 6.65, 1.02]], "N": [[3.6, 1.13, 8.16], [0.18, 2.3, 9.66], [1.85, 7.94, 1.15], [4.91, 8.33, 5.57], [0.09, 3.21, 1.65], [2.52, 9.31, 6.57], [9.81, 0.43, 1.44], [8.03, 2.17, 0.33], [0.87, 2.48, 7.15], [3.45, 6.05, 5.56], [3.37, 3.9, 7.35], [4.64, 7.91, 0.35]], "O": [[5.53, 2.34, 6.88], [7.5, 8.5, 1.39], [0.69, 5.5, 9.99], [10.24, 8.24, 8.21], [8.38, 9.95, 9.78], [9.48, 7.48, 0.5], [6.22, 6.44, 1.93], [7.6, 2.44, 5.32], [8.06, 4.91, 0.66], [8.57, 2.38, 7.79], [10.2, 0.22, 8.02], [2.58, 3.27, 10.09], [0.55, 6.4, 2.66], [2.71, 9.0, 9.23], [3.51, 10.07, 1.2], [4.45, 5.1, 10.31], [1.4, 5.97, 7.34], [4.57, 3.45, 4.46], [3.93, 0.12, 4.05], [6.29, 10.42, 5.36], [7.54, 8.26, 4.79], [9.8, 4.67, 4.16], [5.1, 2.99, 9.4], [5.34, 9.02, 8.05], [10.0, 7.21, 5.0], [1.69, 4.16, 5.28], [3.74, 5.4, 2.46], [8.1, 9.37, 7.15], [6.87, 6.96, 6.91], [0.25, 9.83, 5.42], [6.51, 0.95, 8.72], [0.04, 2.27, 4.25], [5.85, 5.94, 4.56], [1.59, 0.39, 3.25], [6.62, 4.55, 7.76], [9.0, 5.7, 8.05], [5.6, 8.76, 3.08], [8.39, 6.53, 2.95], [2.33, 8.45, 4.13], [6.11, 0.22, 0.71], [5.89, 3.5, 1.58], [8.17, 3.22, 2.78], [10.05, 8.92, 3.0], [6.28, 1.33, 3.3], [2.51, 1.71, 5.34], [4.68, 6.34, 7.96], [8.63, 0.24, 4.14], [6.95, 6.78, 9.46], [3.79, 2.28, 2.0]], "Si": [[9.75, 3.41, 3.16], [7.53, 3.53, 1.27], [7.23, 0.79, 10.17], [10.05, 1.96, 8.12], [9.06, 9.46, 8.39], [9.74, 1.91, 0.68], [2.4, 5.07, 6.48], [7.44, 5.98, 8.09], [1.14, 2.65, 5.5], [9.74, 6.22, 3.77], [3.08, 8.74, 0.36], [5.17, 9.53, 4.43], [7.29, 1.09, 4.52], [5.13, 1.71, 8.39]]}}, "density": {"method": "The volume that VASP's r²SCAN+rVV10 gave after the learned potential's quench.", "known_error": "It was 4% from the measured density (root mean square) in 45 oxide glasses and dense films.", "g_per_cm3": 3.01}, "thermal_conductivity": {"method": "Calculated by the harmonic theory of Allen and Feldman, in r²SCAN+rVV10 without spin, by our plane-wave PAW DFT code. That relaxed the cell's atoms again at its volume, to 0.003 eV/Å, and found its force constants by perturbation theory, at 500 eV and Γ. They were interpolated to 4×4×4 wavevectors, with the long-ranged forces of the Born charges. A mode's diffusivity sums its couplings to the others by the heat flux, and we gave that sum's delta function a Gaussian's standard deviation of 1.6 meV, which is four spacings of the lower half of the modes. The modes have Bose–Einstein statistics, and the structure is frozen at every temperature. Anharmonicity, the long free paths of sound waves, any electrons' heat and a film's interfaces are left out.", "known_error": "It usually reads low, and it failed its check on films. For about 55 bulk oxide glasses at room temperature, it gave a median 0.8 of the measured value, and 0.65 to 1.1 for eight in ten. About a quarter of those were measured as diffusivities, which we multiplied by our own heat capacities. For 19 oxide and nitride films the median was 0.8 too, but that range was 0.5 to 1.6, and it predicted the changes between one laboratory's films no better than assuming none. In–Zn and In–Ga–Zn oxides read 0.45 to 0.75, and no oxide of Hf or Zr could be checked. Other temperatures are nearly unchecked, and the cold values can be much lower still, as Si₃N₄'s was at 100 K.", "at_300_k_w_per_m_k": 1.3, "along_x_y_and_z_at_300_k_w_per_m_k": [1.32, 1.28, 1.3], "by_temperature_w_per_m_k": {"100 K": 0.507, "150 K": 0.798, "200 K": 1.02, "250 K": 1.18, "300 K": 1.3, "400 K": 1.46, "500 K": 1.55, "600 K": 1.61}}, "dielectric_response": {"method": "Perturbation theory in r²SCAN+rVV10 by our DFT code, on a shifted 2×2×2 mesh, with the ions' part from the harmonic modes at Γ. One soft mode can dominate that part in a cell.", "known_error": "These weren't themselves checked against measurements. In 356 oxide cells both constants were a median 2% above those of a method in VASP, whose static constant erred by about 25% against measured oxides. That one was 1.6 to 1.8 times too high for five of nine films with much La or Zr, and only 0.4 to 0.6 of the four highest measured constants, those of Nb₂O₅, SrTa₂O₆, LaLuO₃ and a bismuth borate.", "electronic_dielectric_constant": 2.96, "static_dielectric_constant": 7.87, "mean_born_charges_e": {"Al": 2.79, "N": -2.18, "O": -1.86, "Si": 3.18}}, "run_times": ["r²SCAN+rVV10 relaxation, perturbation theory with a field and Allen–Feldman sums in our DFT code (101 atoms): 363 s on 16 vCPUs (AMD EPYC)."]}